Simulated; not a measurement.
{"formula": "Si", "crystal": "Si", "space_group": "Fd-3m", "property": "how much a point defect lowers the lattice thermal conductivity", "of": {"defect": "Mn on Si's site", "site": "8a (0.125, 0.125, 0.125)", "charge": 1, "unpaired_electrons": 2, "guest's_distance_from_that_site_in_r²SCAN_Å": 0.03, "masses_amu": {"Mn": 54.9, "Si": 28.1}, "1e20_per_cm3_as_percent_of_the_atoms": 0.2}, "series": ["Defects on Si's site in Si, at a charge of +1, as scatterers of heat", "Mn on Si's site in Si, at each charge, as a scatterer of heat", "Mn on Si's site in different crystals, at a charge of +1, as a scatterer of heat"], "method": {"programs": "VASP 6.6.1 for the forces, phono3py 4.13 for three-phonon scattering and the Boltzmann equation, FourPhonon 1.3 for four-phonon scattering, and our own scripts for the sum over the three lowest branches, isotope scattering (by Tamura's formula), relaxations, force constants and T-matrix", "steps": ["The defect's spin and starting structure were taken from a separate search of ours in VASP, among several structures. By that search's energies in r²SCAN, set against HSE06's band edges, this is its stable charge for Fermi levels from 0 to 0.3 eV above the valence-band top, in a gap of 1.14 eV.", "It was relaxed in r²SCAN in supercells of 64 and 216 sites, and from r²SCAN's structure in HSE06 and in PBEsol in 64, each at that method's own lattice constants, in a uniform background charge, with its spin held. Since one k-point can distort a defect in the small supercell, r²SCAN relaxed it there with 4 symmetric ones, and the force that one alone then leaves was taken out of the other two methods' relaxations. Its distances and stretching constants are given for the large supercell in r²SCAN, and for the small one in the other two. ", "In each of those, force constants were calculated for the guest and its first neighbours, and for any far-moved or spin-bearing atoms and their neighbours, by moves of ±0.02 Å, with symmetry used for equivalent atoms. In r²SCAN's small supercell that was done for the nearest 17 atoms, out to about the second neighbours, and every method takes the outer ones' part from there. HSE06 and PBEsol take the change from the small supercell to the large one from r²SCAN. Further out, to about 11 Å, the change in the force constants comes from the defect's strain and the pure crystal's third-order constants.", "Each phonon's rate of scattering is the T-matrix's, which holds to all orders for one defect in an endless crystal (after Mingo and others, 2010). It's averaged over the defect's orientations, multiplied by the concentration, and added to the phonon's other rates. A rate that is given for a frequency is a weighted mean over the phonons within about 12% of it, each scaled to it as the fourth power (or within about 20% and as the square, for the pure crystal's). So near a sharp resonance it can be far from the rate at that very frequency. Mass and bonds interfere, so their separate parts don't add up to the whole. A resonance here is a frequency at which one scattering channel's phase shift rises through an odd multiple of π/2, where that channel scatters as strongly as it can. It may be sharp or very broad, and is counted only if the shift goes on by at least 0.1π before it falls back. The shifts are found with the crystal's spectrum smoothed over about 0.2% of its highest frequency, so a resonance that needs a sharper feature of that spectrum, such as a flat band's edge, isn't counted. In 200 tests on coarser grids of frequencies and wavevectors, 96% gave the same result within 3%. In the others the lowest resonance moved by up to 60%, or was found on only one grid.", "The pure crystal was relaxed in each method, at 0 K and with no thermal expansion. HSE06's was relaxed in r²SCAN with the hybrid's change in the forces and stress added, as found in a supercell of 64 atoms.", "Its harmonic force constants come from moving each atom by ±0.02 Å, in r²SCAN in a supercell of 216 atoms. HSE06's and PBEsol's are those, plus the method's own difference from r²SCAN in 64 atoms. Each supercell has one k-point, away from Γ, and a cutoff of 420 eV.", "Its third- and fourth-order constants were fitted to the forces in small, randomly shaken supercells, in r²SCAN and in PBEsol. HSE06 has no fit of its own. It takes r²SCAN's, with the third order multiplied by 1.02, the ratio of the two methods' cubic forces in one shaken supercell.", "The conductivity is the lattice's alone, with three-phonon, four-phonon and natural isotope scattering, and is a mean over directions unless one is named. Relaxation times were summed over a mesh of 29,791 wavevectors, except in the three lowest branches, which our own script summed over 6,000 distinct ones that crowd towards Γ. There the three- and four-phonon rates are interpolated, with the three-phonon ones near Γ calculated on meshes two and four times as fine. For longer waves than were calculated, both are taken to fall as the square of the frequency. What the full solution of the Boltzmann equation adds to the relaxation times' result was taken from a mesh of 9,261 wavevectors, and the tunnelling between branches was added."], "known_error": "This method missed our pass mark against measurements at 300 K. For 11 impurities that give few free carriers, r²SCAN's added thermal resistivity is typically off by a factor of 1.6, either way, where the mark was 1.5. The worst three are off by 2.5 to 3, and the conductivity itself typically by 22%. Of 21 pairs of their samples that differ clearly, 15 are in the right order. A twelfth impurity gave no result. It's much worse for dopants that give free carriers. For five in Si, 3C-SiC and GaN, the measured added resistivity is typically four times r²SCAN's, and can be far more, probably because the carriers' own scattering is left out. So these values aren't those of a crystal with that many free carriers. The change in the force constants is cut off beyond the nearest atoms, in every method alike. Against r²SCAN's own forces for a frozen sound wave, on ten dopants, that put the bonds' part of the scattering off by about 10% in the middle of the acoustic band, and by a typical factor of 1.5 (2.7 at worst) at the lowest frequencies tested, either way. Against published calculations of 12 defects, r²SCAN's added resistivity is within 40% for nine. For three shallow dopants it's about two to four times smaller than theirs, which we haven't explained."}, "results": {"r²SCAN": {"mean_conductivity_at_300_K_without_free_carriers_W_per_m_K": {"pure": 159, "1e17 per cm³": 158, "1e18 per cm³": 154, "1e19 per cm³": 130, "1e20 per cm³": 71.5, "1e21 per cm³": 24.3}, "defects_per_cm3_that_lower_it_by": {"a tenth": 4.2e+18, "half": 7.5e+19}, "with_1e20_defects_per_cm3": {"fall_at_300_K_percent": 55, "added_thermal_resistivity_at_300_K_m_K_per_kW": 7.7, "conductivity_at_300_K_with_part_of_the_scattering_W_per_m_K": {"the change of mass alone": 120, "the change of the bonds alone": 78.4}, "other_conductivities_W_per_m_K": {"at 200 K": {"pure": 285, "with_defects": 103}, "at 400 K": {"pure": 110, "with_defects": 56.8}, "at 600 K": {"pure": 67.1, "with_defects": 40.6}, "with boundaries that limit free paths to 20 nm, at 300 K": {"pure": 17.9, "with_defects": 12.7}, "with boundaries that limit free paths to 100 nm, at 300 K": {"pure": 46.2, "with_defects": 23.4}, "with boundaries that limit free paths to 1000 nm, at 300 K": {"pure": 95.0, "with_defects": 37.1}}, "below_which_half_of_the_heat_is_carried_by_relaxation_times_at_300_K": {"frequency_THz": {"pure": 3.1}, "free_path_nm": {"pure": 370}}, "mean_scattering_rates_of_phonons_at_300_K_per_ns": {"1 THz": {"by_the_defects": 0.26, "by_their_mass_alone": 0.025, "by_their_bonds_alone": 0.23, "in_the_pure_crystal": 0.95}, "1.5 THz": {"by_the_defects": 1.5, "by_their_mass_alone": 0.15, "by_their_bonds_alone": 1.2, "in_the_pure_crystal": 2.5}, "2 THz": {"by_the_defects": 7.1, "by_their_mass_alone": 0.57, "by_their_bonds_alone": 4.6, "in_the_pure_crystal": 5.5}, "3 THz": {"by_the_defects": 270, "by_their_mass_alone": 7.3, "by_their_bonds_alone": 96, "in_the_pure_crystal": 14}, "4 THz": {"by_the_defects": 130, "by_their_mass_alone": 40, "by_their_bonds_alone": 140, "in_the_pure_crystal": 41}, "6 THz": {"by_the_defects": 120, "by_their_mass_alone": 23, "by_their_bonds_alone": 110, "in_the_pure_crystal": 53}}}, "lowest_resonance": {"frequency_THz": 2.8}, "the_guest's_neighbours": [{"to": "4 Si", "distance_Å": 2.42, "stretching_constant_eV_per_Å2": 5.9}], "Si's_neighbours_in_the_pure_crystal": [{"to": "4 Si", "distance_Å": 2.36, "stretching_constant_eV_per_Å2": 7.8}], "principal_stiffnesses_against_moving_that_atom_alone_eV_per_Å2": {"Mn": [8.6, 9.0, 9.0], "Si in the pure crystal": [13.8, 13.8, 13.8]}}, "HSE06": {"mean_conductivity_at_300_K_without_free_carriers_W_per_m_K": {"pure": 167, "1e17 per cm³": 167, "1e18 per cm³": 161, "1e19 per cm³": 134, "1e20 per cm³": 71.3, "1e21 per cm³": 23.7}, "defects_per_cm3_that_lower_it_by": {"a tenth": 3.5e+18, "half": 6.5e+19}, "with_1e20_defects_per_cm3": {"fall_at_300_K_percent": 57, "added_thermal_resistivity_at_300_K_m_K_per_kW": 8.0, "conductivity_at_300_K_with_part_of_the_scattering_W_per_m_K": {"the change of mass alone": 127, "the change of the bonds alone": 78.3}, "other_conductivities_W_per_m_K": {"at 200 K": {"pure": 302, "with_defects": 101}, "at 400 K": {"pure": 116, "with_defects": 57.1}, "at 600 K": {"pure": 70.9, "with_defects": 41.3}, "with boundaries that limit free paths to 20 nm, at 300 K": {"pure": 18.1, "with_defects": 12.9}, "with boundaries that limit free paths to 100 nm, at 300 K": {"pure": 46.6, "with_defects": 23.5}, "with boundaries that limit free paths to 1000 nm, at 300 K": {"pure": 97.0, "with_defects": 36.2}}, "below_which_half_of_the_heat_is_carried_by_relaxation_times_at_300_K": {"frequency_THz": {"pure": 3.0}, "free_path_nm": {"pure": 440}}, "mean_scattering_rates_of_phonons_at_300_K_per_ns": {"1 THz": {"by_the_defects": 0.29, "by_their_mass_alone": 0.025, "by_their_bonds_alone": 0.25, "in_the_pure_crystal": 0.88}, "1.5 THz": {"by_the_defects": 1.9, "by_their_mass_alone": 0.14, "by_their_bonds_alone": 1.5, "in_the_pure_crystal": 2.3}, "2 THz": {"by_the_defects": 13, "by_their_mass_alone": 0.56, "by_their_bonds_alone": 6.1, "in_the_pure_crystal": 5.0}, "3 THz": {"by_the_defects": 120, "by_their_mass_alone": 7.3, "by_their_bonds_alone": 250, "in_the_pure_crystal": 13}, "4 THz": {"by_the_defects": 120, "by_their_mass_alone": 39, "by_their_bonds_alone": 130, "in_the_pure_crystal": 39}, "6 THz": {"by_the_defects": 120, "by_their_mass_alone": 23, "by_their_bonds_alone": 110, "in_the_pure_crystal": 56}}}, "lowest_resonance": {"frequency_THz": 2.5}, "the_guest's_neighbours": [{"to": "4 Si", "distance_Å": 2.49, "stretching_constant_eV_per_Å2": 5.0}], "Si's_neighbours_in_the_pure_crystal": [{"to": "4 Si", "distance_Å": 2.35, "stretching_constant_eV_per_Å2": 8.1}], "principal_stiffnesses_against_moving_that_atom_alone_eV_per_Å2": {"Mn": [7.3, 7.5, 7.5], "Si in the pure crystal": [14.3, 14.3, 14.3]}}, "PBEsol": {"mean_conductivity_at_300_K_without_free_carriers_W_per_m_K": {"pure": 127, "1e17 per cm³": 127, "1e18 per cm³": 124, "1e19 per cm³": 106, "1e20 per cm³": 62.3, "1e21 per cm³": 21.9}, "defects_per_cm3_that_lower_it_by": {"a tenth": 4.9e+18, "half": 9.4e+19}, "with_1e20_defects_per_cm3": {"fall_at_300_K_percent": 51, "added_thermal_resistivity_at_300_K_m_K_per_kW": 8.2, "conductivity_at_300_K_with_part_of_the_scattering_W_per_m_K": {"the change of mass alone": 100, "the change of the bonds alone": 68.0}, "other_conductivities_W_per_m_K": {"at 200 K": {"pure": 231, "with_defects": 90.2}, "at 400 K": {"pure": 87.3, "with_defects": 48.7}, "at 600 K": {"pure": 52.9, "with_defects": 34.2}, "with boundaries that limit free paths to 20 nm, at 300 K": {"pure": 15.3, "with_defects": 11.1}, "with boundaries that limit free paths to 100 nm, at 300 K": {"pure": 36.2, "with_defects": 20.0}, "with boundaries that limit free paths to 1000 nm, at 300 K": {"pure": 73.1, "with_defects": 32.1}}, "below_which_half_of_the_heat_is_carried_by_relaxation_times_at_300_K": {"frequency_THz": {"pure": 2.6}, "free_path_nm": {"pure": 540}}, "mean_scattering_rates_of_phonons_at_300_K_per_ns": {"1 THz": {"by_the_defects": 0.39, "by_their_mass_alone": 0.032, "by_their_bonds_alone": 0.34, "in_the_pure_crystal": 1.1}, "1.5 THz": {"by_the_defects": 2.3, "by_their_mass_alone": 0.19, "by_their_bonds_alone": 1.9, "in_the_pure_crystal": 2.8}, "2 THz": {"by_the_defects": 12, "by_their_mass_alone": 0.79, "by_their_bonds_alone": 7.4, "in_the_pure_crystal": 6.3}, "3 THz": {"by_the_defects": 130, "by_their_mass_alone": 18, "by_their_bonds_alone": 180, "in_the_pure_crystal": 21}, "4 THz": {"by_the_defects": 110, "by_their_mass_alone": 34, "by_their_bonds_alone": 110, "in_the_pure_crystal": 66}, "6 THz": {"by_the_defects": 110, "by_their_mass_alone": 20, "by_their_bonds_alone": 100, "in_the_pure_crystal": 84}}}, "lowest_resonance": {"frequency_THz": 2.6}, "the_guest's_neighbours": [{"to": "4 Si", "distance_Å": 2.36, "stretching_constant_eV_per_Å2": 6.6}], "Si's_neighbours_in_the_pure_crystal": [{"to": "4 Si", "distance_Å": 2.35, "stretching_constant_eV_per_Å2": 7.7}], "principal_stiffnesses_against_moving_that_atom_alone_eV_per_Å2": {"Mn": [9.3, 10.2, 10.2], "Si in the pure crystal": [13.1, 13.1, 13.1]}}}, "agreement": "At 300 K, 1e20 of these defects per cm³ lower the mean conductivity by 55% in r²SCAN, 57% in HSE06 and 51% in PBEsol. So the methods agree closely on the added resistivity, whose largest value is 1.07 times the smallest. Beside that of the Si that it replaces, the guest's mean stiffness is 36% lower in r²SCAN, 48% lower in HSE06 and 24% lower in PBEsol. In every method the change of the bonds alone scatters more than that of mass. The lowest resonance is at 2.8 THz in r²SCAN, 2.5 THz in HSE06 and 2.6 THz in PBEsol.", "structure": {"host": {"cell_in_Å": {"r²SCAN": {"a": 5.44}, "HSE06": {"a": 5.432}, "PBEsol": {"a": 5.436}}, "sites_in_r²SCAN": [["Si", "8a", 0.125, 0.125, 0.125]], "origin_choice": 2, "starting_structure": "a measured one from the Crystallography Open Database"}, "the_guest's_place_in_r²SCAN_as_fractions_of_the_cell": [0.128, 0.123, 0.122], "nearby_atoms_in_r²SCAN_in_Å_from_the_guest_with_x_along_a_and_y_in_the_plane_of_a_and_b": [["Mn", 0.0, 0.0, 0.0], ["Si", 1.38, -1.39, 1.43], ["Si", 1.38, 1.42, -1.38], ["Si", -1.43, -1.38, -1.38], ["Si", -1.4, 1.4, 1.4], ["Si", 2.71, 0.0, -2.71], ["Si", 2.71, -2.71, 0.01], ["Si", -0.01, -2.71, -2.71], ["Si", 2.71, 2.75, 0.03], ["Si", -0.03, 2.75, -2.72], ["Si", -2.75, 0.03, -2.72], ["Si", 2.71, 0.03, 2.75], ["Si", 0.0, 2.74, 2.74], ["Si", -2.75, -2.72, 0.03], ["Si", -2.74, 2.74, 0.0], ["Si", -0.03, -2.72, 2.75], ["Si", -2.74, 0.0, 2.74]]}, "notes": {"on all the methods": ["These values are for this defect alone, spread at random, with no clusters or precipitates. The higher concentrations may be far more than the crystal can dissolve.", "A charged defect comes with free carriers or with other defects that balance its charge, and their own scattering is left out, as is any heat that carriers conduct. For a shallow dopant, the free carriers can scatter more than the dopant does.", "Scattering by the defect's spin, or by its hopping between equivalent distortions, is left out.", "Spin–orbit coupling is left out.", "In r²SCAN, the added resistivity at 1e20 per cm³ changes by 2.4% without the finest mesh of wavevectors, by relaxation times, and by 1.8% if the second neighbours' own force constants come from the strain alone.", "In the small supercell, one k-point leaves a force of up to 0.16 eV/Å in r²SCAN on the structure that was relaxed with several. So the defect feels its periodic images strongly there, and the other methods' differences from r²SCAN are less sure.", "The pure crystal's own force constants and scattering rates were calculated once beforehand, in 83 core-hours, which the runs below leave out.", "VASP prints its BRMIX warning once in a charged cell's first, rough run, since that starts from neutral atoms' density. That one is harmless."], "on PBEsol": ["Its highest filled level lies only 0.39 eV below the lowest empty one of that spin. The force constants are sensitive to that gap, and phonons may also scatter by exciting the electrons, which is left out."]}, "run_times": ["r²SCAN relaxation in VASP, 2 runs (64 to 216 atoms): 1,083 to 4,136 s each on 32 vCPUs (Intel Xeon).", "r²SCAN relaxation in VASP (64 atoms): 584 s on 16 vCPUs (AMD EPYC).", "r²SCAN force constants in VASP (64 atoms): 2,077 s on 16 vCPUs (Intel Xeon).", "the change in the force constants, and the supercell's stability, 4 runs: 1 to 2 s each on 4 vCPUs (AMD EPYC, Intel Xeon).", "r²SCAN force constants in VASP, 3 runs (216 atoms): 3,665 to 5,361 s each on 32 vCPUs (AMD EPYC, Intel Xeon).", "the T-matrix, and the Boltzmann equation in phono3py, 3 runs: 352 to 399 s each on 16 vCPUs (AMD EPYC, Intel Xeon).", "the scattering's phase shifts, for any resonances, 3 runs: 92 to 95 s each on 16 vCPUs (AMD EPYC).", "HSE06 relaxation in VASP (64 atoms): 1,063 s on 16 vCPUs (Intel Xeon).", "HSE06 single point, with the orbitals' phases, in VASP (64 atoms): 407 s on 16 vCPUs (Intel Xeon).", "HSE06 force constants in VASP, 3 runs (64 atoms): 1,726 to 1,991 s each on 16 vCPUs (Intel Xeon).", "PBEsol relaxation in VASP (64 atoms): 317 s on 16 vCPUs (Intel Xeon).", "PBEsol force constants in VASP (64 atoms): 742 s on 16 vCPUs (Intel Xeon)."]}